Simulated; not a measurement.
{"material": "amorphous Sb₂₃Sn₉Te₆₈", "family": "selector and phase-change alloys", "design": {"base": "Te", "second": "Sn", "second_percent": 9, "third": "Sb", "third_percent": 23, "fourth": null, "fourth_percent": 0}, "nominal_atomic_percent": {"Sb": 23.0, "Sn": 9.0, "Te": 68.0}, "method": "A learned potential (a NEP) cooled 6 melts of about 101 atoms (starting temperature 1200 K) at 0.7 to 6.3 K/ps, under 0.3 GPa, and another, PET-MAD, annealed them. r²SCAN+rVV10 then relaxed each glass's atoms and volume at 0 K. The melts were cooled under a load, which was chosen to bring six trial glasses near their measured densities. So fast a quench leaves more disorder than a real glass has, and the composition may really crystallise or unmix. The cells were relaxed in r²SCAN+rVV10 at one k-point, without spin, first by VASP and then more tightly by our DFT code, which moved a cell's atoms by up to 1.04 Å. The density, the neighbours, the spectrum and HSE06's levels are our DFT code's, of the cells as it left them. The moduli, the formation energy and any dielectric constant are VASP's, of the cells as VASP had left them. A cell counts as relaxed if no force is over 0.15 eV/Å. A learned potential proposes how the ions follow a strain or a field, and directions in which it slides are pinned. That can leave one cell's modulus a fifth too high. The moduli are Voigt's averages, an upper bound. Neighbours are counted within 0.4 Å of the sum of their covalent radii but not across four-membered rings, and their means are over the atoms. The mean bond length averages each kind of bond's median. The formation energy is from the elements' crystals and molecules, whose runs had their own cutoff and k-meshes, with no correction. The electrons' responses are plain r²SCAN's. The spectrum is our DFT code's, of independent electrons on a 2×2×2 mesh, with the empty bands raised by HSE06's shift. Tauc's line is fitted where α is 100,000 to 400,000 per cm. The index is at 1550 nm, from that spectrum alone. The index leaves out the defects' absorption, below the Tauc gap or under 0.25 eV in r²SCAN. A nearly gapless cell's index can be a fifth from the others'. The gap between a cell's HSE06 levels is left out where its gap at Γ in r²SCAN+rVV10 is under 0.25 eV, as such a cell may have a lower state with spin. In plain r²SCAN the mean gap of the cells whose HSE06 gaps are given is 0.29 eV at Γ, but 0.04 eV on the spectrum's mesh, so a gap at Γ can overstate a cell's band gap.", "check_against_measurements": {"summary": "Against measurements on chalcogenide films and glasses, this method's mean error, and its root-mean-square error in a change, were: density 3% low and 4% (32 cases, and 1 with no value); Young's modulus 14% low and 20% (32 cases); index 7% high and 11% (18 cases); dielectric constant κ 4% high and 24% (8 cases, and 2 with no value); Tauc gap 22% low and 29% (27 cases). Over amorphous materials of all sorts, they were 1% high and 2% for 50 bond lengths, and 1% high and 13% for 53 coordination numbers. Between like materials the Tauc gap did no better than predicting no change. There were too few cases to judge dielectric constant κ. No formation energy or thermal conductivity was compared. The check didn't have our DFT code's relaxation, spectra and levels, so the errors with those are untested.", "properties": {"density": {"bar": "met", "least_change_taken_as_resolved": "10%"}, "Young's modulus": {"bar": "missed, with an error in a change of 20%, against a bar of 13% and 44% for predicting no change", "least_change_taken_as_resolved": "22%"}, "refractive index": {"bar": "missed, with an error in a change of 11%, against a bar of 3.5% and 22% for predicting no change", "least_change_taken_as_resolved": "13%"}, "mean bond length": {"bar": "missed, with an error in a change of 2.7% among films, against a bar of 2% and 22% for predicting no change", "least_change_taken_as_resolved": "4%"}, "mean coordination number": {"bar": "missed, with an error in a change of 13% (15% among films), against a bar of 10% and 69% for predicting no change", "least_change_taken_as_resolved": "17%"}}, "failed": {"Tauc gap, between like materials": "an error in a change of 29%, against a bar of 9% and 24% for predicting no change"}}, "caution": "Some of these results are doubtful; see the notes after them.", "density_g_per_cm3": {"mean": 5.91, "standard_error": 0.007, "cells": 5}, "youngs_modulus_gpa": null, "refractive_index": null, "tauc_gap_ev": null, "mean_coordination": {"mean": 2.704, "standard_error": 0.007, "cells": 5}, "mean_bond_length_angstrom": {"mean": 2.913, "standard_error": 0.005, "cells": 5}, "formation_energy_ev_per_atom": {"mean": -0.005, "standard_error": 0.002, "cells": 5}, "reuss_lower_bound_on_youngs_modulus_gpa": null, "neighbours": {"Sb": {"Te": {"number": 3.336, "median_distance_angstrom": 2.899}}, "Sn": {"Sb": {"number": 0.022, "median_distance_angstrom": 3.045}, "Te": {"number": 3.756, "median_distance_angstrom": 2.998}}, "Te": {"Sb": {"number": 1.132, "median_distance_angstrom": 2.899}, "Sn": {"number": 0.494, "median_distance_angstrom": 2.998}, "Te": {"number": 0.713, "median_distance_angstrom": 2.836}}}, "spectrum": {"note": "Near and below the gap it includes the defect states that so fast a quench leaves. There one cell's transition can dominate, and so coarse a mesh can exaggerate it. Points that those lowest transitions dominate are left out.", "photon_energy_ev": [0.8, 1.3, 1.8, 2.3, 2.8, 3.3], "epsilon_2": [12.098, 15.164, 21.387, 23.42, 20.83, 16.55]}, "each_cells_hse06_gap_between_levels_at_gamma_ev": [0.45, 0.432, 0.391, null, null], "hse06_shift_of_the_spectrum_ev": 0.205, "each_cells_refractive_index": null, "notes_on_the_results": {"why_null": "Values of refractive_index, each_cells_refractive_index and tauc_gap_ev that aren't known to be sound are left out. Values of youngs_modulus_gpa and reuss_lower_bound_on_youngs_modulus_gpa that aren't known to be sound are left out.", "remarks": ["3 of the 6 melts showed Bragg peaks at first, and ended amorphous only when cooled again, faster.", "1 of the 6 melts ended with crystallites or stacked layers, and is left out.", "Cell 1 gave no response to a field. As VASP had left it, its gap in r²SCAN is under 0.25 eV, which is too narrow for a finite field.", "Cell 2 gave no response to a field. As VASP had left it, its gap in r²SCAN is under 0.25 eV, which is too narrow for a finite field.", "Cell 3 gave no response to a field. As VASP had left it, its gap in r²SCAN is under 0.25 eV, which is too narrow for a finite field.", "Cell 4 gave no response to a field. As VASP had left it, its gap in r²SCAN is under 0.25 eV, which is too narrow for a finite field.", "HSE06's highest filled and lowest empty levels at Γ may be a defect's.", "HSE06's shift is how much further apart it puts the six levels on each side of the gap, on average, than r²SCAN does.", "Tauc's line is fitted to the cells' mean r²SCAN spectrum of independent electrons, raised by HSE06's shift, where α is 100,000 to 400,000 cm⁻¹.", "The cells that have a spectrum have a mean density of 5.910 g/cm³."]}, "run_times": ["melt and quench on a learned NEP in LAMMPS, and an anneal on PET-MAD-S 1.6, 6 runs (97 to 103 atoms): 605 to 1,348 s each on 4 vCPUs (AMD EPYC, Intel Xeon).", "r²SCAN+rVV10 relaxation in our DFT code, 5 runs (97 to 103 atoms): 69 to 176 s each on 8 vCPUs (AMD EPYC).", "r²SCAN optical spectrum and HSE06 levels in our DFT code, 5 runs (97 to 103 atoms): 135 to 152 s each on 16 vCPUs (AMD EPYC)."]}